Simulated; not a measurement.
{"formula": "Na2BaAg2Sb2", "space_group": "R-3m", "property": "spin–orbit splittings at the band edges", "method": {"name": "r²SCAN with spin–orbit coupling", "program": "dft", "known_error": "In our tests on 11 semiconductors with no atom heavier than tellurium, r²SCAN's split-off energies were typically 5% under the measured ones (in Carrier and Wei, arXiv:cond-mat/0403409), while its gaps are usually too narrow, and its spin splittings have had only one test against measurement (Sakano et al., arXiv:1205.3005)."}, "notes": ["The bands, and so the gap, were made self-consistent with spin–orbit coupling, with no atom moved."], "caution": "The crystal's structure or ground state is in some doubt; see the notes after the results.", "values": {"r²SCAN_gap_without_the_coupling_eV": 0.09, "r²SCAN_gap_with_the_coupling_eV": 0.0}, "structure": {"cell": {"a": 4.862, "c": 28.078}, "sites": [["Na", "6c", 0, 0, 0.137], ["Ba", "3a", 0, 0, 0], ["Ag", "6c", 0, 0, 0.4186], ["Sb", "6c", 0, 0, 0.2523]], "relaxed_in": "r²SCAN+rVV10", "starting_structure": "a calculated one from the Alexandria database"}, "ground_state": {"method": "r²SCAN+rVV10", "program": "dft", "energy_above_hull_meV_per_atom": 5, "magnetic_order": "none"}, "notes_on_the_results": {"notes": ["With the coupling any gap is under 0.05 eV in this functional, so there are no band edges to tell of.", "HSE06 with the coupling keeps a gap, of 0.12 eV.", "The remaining notes are on the crystal's structure and ground state.", "In r²SCAN+rVV10, a gap as narrow as this crystal's is often half the real one, or less."]}, "run_times": {"this_property": ["r²SCAN single point, 2 runs (7 atoms): 3 s (50 k-points) and 5 s (242 k-points) on 4 vCPUs (AMD EPYC).", "r²SCAN single point with band energies, 3 runs (7 atoms, 196 k-points): from 5 s (bands at 19 k-points) to 13 s (bands at 25 k-points) on 4 vCPUs, summing to 29 s.", "r²SCAN+SOC single point with band energies (7 atoms, 100 k-points, with a search for the band edges over many further k-points): 8 s on 16 vCPUs (Intel Xeon).", "Together these used 4.6 vCPU-minutes."]}}